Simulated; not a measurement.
{"formula": "K2Sc2NpS6", "space_group": "C2/m", "property": "band gap", "method": {"name": "HSE06, without phonons or spin–orbit coupling", "program": "dft", "known_error": "We have no test on such magnets, and in our tests on four magnetic dioxides of actinides HSE06 missed the measured gap by 0.3 eV on average."}, "notes": ["Whether the gap is direct is judged in the zone of the magnetic cell, which is twice as large as the crystal's primitive cell and folds its bands.", "Spin–orbit coupling, which is left out, splits a partly filled f shell, and may change this gap markedly.", "The remaining notes are on the crystal's structure and ground state.", "A partly filled 5f shell has several states in r²SCAN, and a calculation can end in one that is up to 0.1 eV per atom above the lowest, with another gap and another ranking of the magnetic orders.", "The ground state's moments on neptunium are the spins alone, without the orbital moments that spin–orbit coupling brings. The real moments on neptunium, and their order, may be quite different, or they may vanish.", "r²SCAN puts the filled 5f levels of neptunium too high and the empty ones too low, so the real gap may be much wider than r²SCAN's.", "r²SCAN+rVV10 can choose the wrong magnetic order, or give one to a crystal that really has none."], "values": {"band_gap_eV": 2.92, "gap_type": "indirect", "least_direct_gap_eV": 2.99, "band_gap_with_spin_orbit_eV": null}, "structure": {"cell": {"a": 6.621, "b": 11.535, "c": 7.713, "beta": 106.64}, "sites": [["K", "4g", 0, 0.1661, 0], ["Sc", "4h", 0, 0.3333, 0.5], ["Np", "2c", 0, 0, 0.5], ["S", "4i", 0.2787, 0, 0.3065], ["S", "8j", 0.2346, 0.1716, 0.6928]], "relaxed_in": "r²SCAN+rVV10", "starting_structure": "a calculated one from the Alexandria database"}, "ground_state": {"method": "r²SCAN+rVV10", "program": "dft", "energy_above_hull_meV_per_atom": 3, "band_gap_eV": 1.43, "band_gap_with_spin_orbit_eV": 1.28, "magnetic_order": "antiferromagnetic"}, "notes_on_the_results": {"notes": ["HSE06 with spin–orbit coupling isn't set up here for magnets. The change that the coupling makes in r²SCAN+rVV10 would leave a gap of 2.77 eV, but what it does to this partly filled shell there needn't hold in HSE06."]}, "run_times": {"this_property": ["HSE06 single point with band energies, 2 runs (22 atoms, 18 k-points, bands at 6 k-points, spin-polarised): 10 to 12 min each on 32 vCPUs (Intel Xeon).", "PBEsol+U single point, with its SCF unconverged (22 atoms, 8 k-points, spin-polarised): 74 s on 4 vCPUs (AMD EPYC).", "PBEsol+U single point, 2 runs (22 atoms, 8 k-points, spin-polarised): 32 s to 3.4 min each on 4 vCPUs.", "PBEsol+U search for the lowest filling of the orbitals (22 atoms, 8 k-points, spin-polarised, light settings): 94 s on 4 vCPUs (AMD EPYC).", "Together these used 12 vCPU-hours."]}}